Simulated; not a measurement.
{"formula": "Ba3Zn8Al3", "space_group": "Immm", "property": "electric field gradients and quadrupole couplings", "method": {"name": "r²SCAN", "program": "dft", "known_error": "In our tests on 74 crystals, 83 quadrupole couplings of various elements lay typically 10% from the measured ones, and within 25% four times in five, though small ones can be far off."}, "notes": ["The gradients are for atoms at rest. Vzz is the tensor's principal value of largest size. A coupling is the size of eQVzz/h, for the isotope's tabulated quadrupole moment Q (Stone, IAEA, INDC(NDS)-0833, 2021). A site's number counts its element's sites in the structure's order."], "caution": "Some of these results are doubtful; see the notes after them.", "structure": {"cell": {"a": 4.328, "b": 11.278, "c": 12.905}, "sites": [["Ba", "2a", 0, 0, 0], ["Ba", "4i", 0, 0, 0.2824], ["Zn", "8l", 0, 0.2941, 0.1164], ["Zn", "8l", 0, 0.3059, 0.3218], ["Al", "2d", 0.5, 0, 0.5], ["Al", "4h", 0, 0.1864, 0.5]], "relaxed_in": "r²SCAN", "starting_structure": "a calculated one from the Alexandria database"}, "values": {"sites": {"Ba1": {"Vzz_1e21_V_per_m2": 11.9, "asymmetry": 0.87, "isotope": "137Ba", "quadrupole_coupling_size_MHz": 68.2, "highest_NQR_line_MHz": 38.1}, "Ba2": {"Vzz_1e21_V_per_m2": 12.6, "asymmetry": 0.12, "isotope": "137Ba", "quadrupole_coupling_size_MHz": 72.0, "highest_NQR_line_MHz": 36.1}, "Zn1": {"Vzz_1e21_V_per_m2": -2.09, "asymmetry": 0.45, "isotope": "67Zn", "quadrupole_coupling_size_MHz": 6.16, "highest_NQR_line_MHz": 1.78}, "Zn2": {"Vzz_1e21_V_per_m2": 2.72, "asymmetry": 0.89, "isotope": "67Zn", "quadrupole_coupling_size_MHz": 8.03, "highest_NQR_line_MHz": 2.16}, "Al1": {"Vzz_1e21_V_per_m2": -1.38, "asymmetry": 0.51, "Vzz_axis": "along c", "isotope": "27Al", "quadrupole_coupling_size_MHz": 4.88, "highest_NQR_line_MHz": 1.4}, "Al2": {"Vzz_1e21_V_per_m2": 2.34, "asymmetry": 0.33, "Vzz_axis": "along b", "isotope": "27Al", "quadrupole_coupling_size_MHz": 8.28, "highest_NQR_line_MHz": 2.43}}}, "ground_state": {"method": "r²SCAN", "program": "dft", "energy_above_hull_meV_per_atom": 80, "magnetic_order": "none"}, "notes_on_the_results": {"notes": ["By Löwdin's projections, Al1's p orbital along the axis of Vzz holds 0.95 electrons, and the two across it 0.77 each on average; Al2's p orbital along the axis of Vzz holds 0.84 electrons, and the two across it 1.07 each on average. These counts move charge from anions to cations, so they compare only between sites with like neighbours, and to about 0.03 electron. In our tests such counts followed large changes of a gradient, but not always those of about 10%.", "At Ba1, Ba2, Zn1 and Zn2, a coarser mesh of k-points may change the gradient by up to a quarter, or by 0.04 × 10²¹ V/m² where it is small.", "Where the asymmetry is near 1, Vzz's sign and axis say little."]}, "run_times": {"this_property": ["r²SCAN single point with electric field gradients, 2 runs (14 atoms): 19 s (640 k-points) and 19 s (288 k-points) on 16 vCPUs (Intel Xeon).", "r²SCAN single point (14 atoms, 288 k-points): 16 s on 16 vCPUs (Intel Xeon).", "Together these used 14 vCPU-minutes."]}}